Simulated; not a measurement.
{"formula": "Sn2O(CN2)", "space_group": "Pccn", "property": "point defect", "of": {"defect": "S on N's site"}, "method": {"name": "HSE06 supercell at one k-point, with the atoms held where r²SCAN left them after a search in PBEsol, and corrected for its size", "program": "VASP 6.6.1, with our DFT code for the band gap and the permittivities, and pydefect 0.10.1 for the correction"}, "notes": ["Charges from +1 to −1 were calculated, in a supercell of 96 atoms whose images lie 11.1 Å apart. There, at one mean-value k-point, away from Γ, VASP relaxed twelve defect structures with PBEsol, and then, with r²SCAN, the best at each charge that the defect held. A relaxation stops, often at its first step in the second functional, once it is predicted to gain under 4 meV more in the first or 8 meV in the second, and that gain is counted. One that runs out of steps may have up to 50 meV left. The size correction (after Kumagai and Oba) uses a static permittivity of 12 to 69 by axis.", "Only the nearest neighbours are listed, so longer bonds may be left out.", "The remaining notes are on the crystal's structure and ground state.", "The gap in r²SCAN is typically 20 to 30% too narrow, by our tests."], "caution": "Some of these results are doubtful; see the notes after them.", "values": {"host_band_gap_eV": 2.0, "stable_charges": null, "transition_levels": [{"charges": "+1/-1", "above_valence_band_eV": null, "below_conduction_band_eV": null}]}, "structure": {"cell": {"a": 5.46, "b": 13.506, "c": 5.561}, "sites": [["Sn", "8e", 0.0476, 0.1505, 0.4651], ["C", "4a", 0, 0, 0], ["O", "4c", 0.25, 0.25, 0.2504], ["N", "8e", 0.1231, 0.0665, 0.0874]], "relaxed_in": "r²SCAN", "starting_structure": "a calculated one from the Materials Cloud three-dimensional crystals database, as copied in the data set Massive Atomic Diversity"}, "ground_state": {"method": "r²SCAN", "program": "our DFT code", "energy_above_hull_meV_per_atom": 78, "magnetic_order": "none"}, "notes_on_the_results": {"notes": ["VASP then ran HSE06 on two of the defect's structures and on the perfect cell, with the atoms held. Those are the states that were stable in r²SCAN or might become so, and the hybrid hasn't tested any other charge. The valence-band top is the perfect cell's highest level, moved by r²SCAN's step from its k-point to the true top, and the gap of 2.0 eV is HSE06's by our DFT code. These values leave out spin–orbit coupling, which hardly changes the ground state's gap.", "As the Fermi level rises through the gap, the defect's charge seems to go from +1 to −1. (+1/−1) isn't settled: at a charge of 0, the search for a trapped electron found only one that has at most a quarter of its orbital on any one atom, and whose depth this method can't give. Such a carrier can still be a small polaron that one atom shares with its neighbours. By r²SCAN or r²SCAN+rVV10, with the self-interaction taken out, most that we examined had over two thirds of their orbital on seven atoms. Whatever that state's energy, the charges +1 and −1 cross 1.19 eV above the valence-band top and 0.81 eV below the conduction-band bottom, so the donor level is at least that deep. The charge of −1 may not be stable at all, since the state at a charge of 0 may lie lower.", "Counting from the valence-band top, the study from r²SCAN's energies, in the same gap, has (+1/−1) unsettled at 1.13 eV.", "At a charge of +1, it has 1 C at 1.59 Å, where N had 1 C at 1.22 Å, and lies 0.5 Å off the site. At a charge of −1, it has 2 C at 2.41 to 3.14 Å and 4 Sn at 2.44 to 3.42 Å, where N had 2 C at 1.22 to 3.21 Å and 2 Sn at 2.23 to 2.42 Å, and lies 0.8 Å off the site, and one C atom has moved 1.1 Å away from the defect's site.", "At a charge of −1, HSE06 leaves a force of 1.1 eV/Å, net of any in the perfect cell, on an atom, so that state might gain up to some tenths of an eV by relaxing."], "on_the_method": {"known_error": "Twenty donors' levels were 0.13 eV from measured ones on average, but the eight deeper than 0.1 eV were 0.3 off and the worst 1.2."}}, "run_times": {"this_property": ["Our DFT code, r²SCAN single point (24 atoms, 24 k-points): 17 s on 4 vCPUs (AMD EPYC).", "Our DFT code, HSE06 single point with band energies (24 atoms, 24 k-points, bands at 3 k-points): 3.6 min on 16 vCPUs (AMD EPYC).", "Our DFT code, r²SCAN single point with band energies (24 atoms, 64 k-points, bands at 4 k-points): 27 s on 4 vCPUs (AMD EPYC).", "Our DFT code, r²SCAN DFPT Γ-point phonons, permittivity and Born charges with their ground state (24 atoms, 40 k-points, further k-points of its own for the field's response): 1.8 min on 16 vCPUs (AMD EPYC).", "Our DFT code, r²SCAN DFPT Γ-point phonons with their ground state (24 atoms, 168 k-points): 3.5 min on 16 vCPUs (AMD EPYC).", "pydefect, finite-size charge corrections, 16 runs: 2 to 4 s each on 4 vCPUs, summing to 51 s.", "Its runs, timed or not, include those on the perfect crystal, and the semilocal search for the defect's structures."]}}